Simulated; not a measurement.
{"formula": "Ca2CrO4Cl", "space_group": "Pbcm", "property": "relaxed structure and formation energy", "method": {"name": "r²SCAN+U (U = 1 eV on Cr)", "program": "dft", "known_error": "On oxides and halides with a U in our tests, it missed measured formation enthalpies by 0.03 eV per atom and volumes by 1% on average. Its competing phases and elements may have used one too. Put on one zero, their energies agreed within 0.13 meV per atom in nine of ten, but about one magnetic run in fifty ended in another state."}, "notes": ["A learned potential took the relaxation's first steps, and DFT finished it. No distortion of lower symmetry was looked for, except any that an order of spins or orbitals brings, so the crystal may be unstable against one.", "The hull is built from a list of measured and predicted phases of these elements, in the same method. Most of those were relaxed by a learned potential and then loosely by DFT, which in a few left the potential's cell as it was.", "The energies of the metals with a U, and of O₂, F₂ and Cl₂, each have a shift that is fitted to measured formation enthalpies.", "A label such as Ca1 counts that element's sites, in the structure's order.", "The formation energy is relative to fcc Ca, Cr's fitted energy, Cl₂'s fitted energy and O₂'s fitted energy.", "Our list of phases has no other structure of this formula, so none was compared.", "r²SCAN+U can choose the wrong magnetic order, or give one to a crystal that really has none."], "caution": "Some of these results are doubtful; see the notes after them.", "structure": {"cell": {"a": 6.238, "b": 7.099, "c": 10.962}, "sites": [["Ca", "4c", 0.1192, 0.25, 0], ["Ca", "4d", 0.3602, 0.5294, 0.25], ["Cr", "4c", 0.6227, 0.25, 0], ["Cl", "4d", 0.0254, 0.8261, 0.25], ["O", "8e", 0.2104, 0.5693, 0.0333], ["O", "8e", 0.4565, 0.2368, 0.6227]], "relaxed_in": "r²SCAN+U (U = 1 eV on Cr)", "before_relaxation": {"source": "a measured one from the Crystallography Open Database", "space_group": "Pbcm", "cell": {"a": 6.259, "b": 7.124, "c": 10.99}, "sites": [["Ca", "4c", 0.1202, 0.25, 0], ["Ca", "4d", 0.3605, 0.5298, 0.25], ["Cr", "4c", 0.6243, 0.25, 0], ["Cl", "4d", 0.0209, 0.8219, 0.25], ["O", "8e", 0.211, 0.5693, 0.0313], ["O", "8e", 0.4578, 0.2351, 0.6233]]}}, "values": {"formation_energy_eV_per_atom": -2.714, "energy_above_hull_meV_per_atom": 0, "band_gap_eV": 0.55, "gap_is_direct": false, "least_direct_gap_eV": 0.59, "density_g_per_cm3": 3.17, "volume_Å3_per_atom": 15.17, "magnetic_order": "ferromagnetic", "kind_of_order_is_decided_in_this_method": false, "net_moment_μB_per_formula_unit": 1.0, "dimensions_of_bonding": 3, "is_polar": false, "nearest_neighbours_Å": {"Cr–O": 1.69, "Ca–O": 2.37, "Ca–Cl": 2.81}, "neighbours": {"Ca1": "6 O (2 at 2.37, 2 at 2.45 and 2 at 2.50 Å) and 2 Cl at 2.94 Å", "Ca2": "6 O (2 at 2.42, 2 at 2.45 and 2 at 2.57 Å) and 2 Cl at 2.81 and 2.97 Å", "Cr": "4 O (2 at 1.69 and 2 at 1.70 Å) [CrO₄ tetrahedron, angles 104 to 120°]", "Cl": "4 Ca (1 at 2.81, 2 at 2.94 and 1 at 2.97 Å)", "O1": "1 Cr at 1.69 Å and 3 Ca (1 at 2.37, 1 at 2.45 and 1 at 2.57 Å)", "O2": "1 Cr at 1.70 Å and 3 Ca (1 at 2.42, 1 at 2.45 and 1 at 2.50 Å)"}, "shortest_distances_of_other_pairs_Å": {"Ca–Cr": 3.1, "Ca–Ca": 3.7, "Cr–Cr": 3.87}, "lowest_mixture_of_other_formulas": [{"formula": "Ca5Cr3O12Cl", "space_group": "P6_3/m", "share_of_atoms": 0.716, "formation_energy_eV_per_atom": -2.684, "structure_is_from": "the Materials Project"}, {"formula": "Ca4OCl6", "space_group": "P6_3mc", "share_of_atoms": 0.167, "formation_energy_eV_per_atom": -2.85, "structure_is_from": "the Materials Project"}, {"formula": "CaCrO4", "space_group": "I4_1/amd", "share_of_atoms": 0.091, "formation_energy_eV_per_atom": -2.456, "structure_is_from": "the Materials Project"}, {"formula": "CaCr2O4", "space_group": "Pnma", "share_of_atoms": 0.026, "formation_energy_eV_per_atom": -2.708, "structure_is_from": "the Materials Project"}], "energy_above_that_mixture_meV_per_atom": -22}, "measured": ["Measured at an unlisted temperature: a = 6.259 Å, b = 7.124 Å and c = 10.990 Å (Greenblatt et al., Acta Crystallographica 23, 166, 1967; COD 2310393). The relaxed volume is 0.9% smaller. In the measured cell, the relaxed fractional coordinates put every atom within 0.05 Å of its measured place.", "Measured: volume 15.31 Å³/atom (diffraction)."], "notes_on_the_results": {"notes": ["The lowest orders that were compared lie within 1 meV per magnetic atom of each other, so in this method the crystal would order only below about 10 K, if at all, unless other pairs of spins couple more strongly.", "Through its 2 Cl and 6 O, each Ca shares faces with 2 Ca, edges with 4 Ca and 2 Cr, and corners with 4 Ca and 2 Cr. Through its 4 O, Cr shares edges with 4 Ca, and corners with 4 Ca.", "The relaxed crystal is itself among the listed phases, and the Materials Project or the COD lists a sample in its space group.", "The magnetic order is undecided, since the lowest states are too close to rank with confidence.", "The gap depends on the order: in r²SCAN+U and on the same k-points, another state, with opposed spins and no net moment, has a gap that is 0.06 eV wider.", "Occupations of the d shells' natural orbitals, out of 1 for each spin, with U = 1 eV on Cr: Cr, majority 0.97, 0.44, 0.42, 0.40, 0.39 and minority 0.40, 0.37 × 2, 0.34, 0.26.", "The electrons with a U may settle in several states, and this is the lowest that a search found in this cell.", "The band gap is indirect, from Γ to the zone-boundary point k = (0.5, 0, 0). Both edges of the gap belong to the majority spin. The least direct gap within one spin lies at a point near k = (0.33, 0, 0). Here k is in the reciprocal axes of the conventional cell.", "In our tests on oxides of tetravalent or pentavalent Cr, so narrow a gap in r²SCAN with a U was typically a quarter of HSE06's. So it may be several times too narrow, though the only one that we could set against measurement was too wide."]}, "run_times": {"relaxation_and_ground_state": ["The learned potential PET-OMat, first guess at the structure, which DFT may not use (32 atoms): 14 s on 4 vCPUs (Intel Xeon).", "r²SCAN+U single point, 5 runs (32 atoms): from 20 s (36 k-points, light settings) to 81 s (24 k-points, spin-polarised) on 4 vCPUs (AMD EPYC), summing to 3.4 min.", "r²SCAN+U single point, 30 runs (spin-polarised): from 14 s (32 atoms, 36 k-points, light settings) to 2.2 min (64 atoms, 50 k-points) on 16 vCPUs (AMD EPYC), summing to 19 min.", "r²SCAN+U search for the lowest filling of the orbitals, 2 runs (32 atoms, 8 k-points, spin-polarised, light settings): 35 s to 8.4 min each on 4 vCPUs (AMD EPYC).", "r²SCAN+U relaxation (32 atoms, 36 k-points, spin-polarised, 5 steps): 31 s on 16 vCPUs (AMD EPYC).", "r²SCAN+U single point with band energies, 2 runs (32 atoms, 100 k-points, spin-polarised): 55 s (bands at 29 k-points) and 86 s (bands at 69 k-points) on 16 vCPUs (AMD EPYC).", "Together these used 6.6 vCPU-hours."]}}